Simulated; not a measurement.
{"formula": "Fe2Pt", "space_group": "C2/m", "property": "magnetic ground state among collinear orders", "method": {"name": "r²SCAN", "program": "dft", "known_error": "On metals of V to Ni other than oxides and halides in our tests, it told rightly whether a magnet has a net moment or is an antiferromagnet in 82 of 96, made strong magnets' net moments 14% too large on average, and gave moments to 13 of 22 that have no magnetic order. Its competing phases and elements may have used any of our builds. Put on one zero, their energies agreed within 0.13 meV per atom in nine of ten, but about one magnetic run in fifty ended in another state."}, "notes": ["The moments are spins alone, and a site's is that within a sphere whose radius is about 0.4 of its atom's shortest bond.", "A label such as Fe1 counts that element's sites, in the structure's order.", "The values with spin–orbit coupling rest on a further run, with no atom moved and the spins started along c. All the others leave it out.", "Moments that are too large can reverse the polarisation's sign, as they do in iron.", "r²SCAN puts the magnetic metals Cr, Fe and Co too low in energy beside many of their compounds, so one that has been made can seem unstable, most of all where that element is among its competing phases.", "In our tests r²SCAN made most magnetic metals' net moments too large, a few by over half. A weak moment can be several times too large, and even a large one may not be real."], "caution": "Some of these results are doubtful; see the notes after them.", "structure": {"cell": {"a": 8.542, "b": 3.619, "c": 5.457, "beta": 107.37}, "sites": [["Fe", "2a", 0, 0, 0], ["Fe", "2c", 0, 0, 0.5], ["Fe", "4i", 0.3349, 0, 0.1695], ["Pt", "4i", 0.3376, 0, 0.6781]], "relaxed_in": "r²SCAN", "starting_structure": "a calculated one from the Alexandria database"}, "values": {"magnetic_order": "ferromagnetic", "kind_of_order_is_decided_in_this_method": true, "net_moment_μB_per_formula_unit": 6.42, "magnetisation_T": 1.86, "site_moments_μB": {"Fe1": 3.09, "Fe2": 3.14, "Fe3": 3.15, "Pt": 0.4}, "spin_polarisation_at_fermi_level_percent": -58, "with_spin_orbit": {"sizes_of_spin_moments_μB": {"Fe": 3.12, "Pt": 0.39}, "net_spin_moment_μB_per_formula_unit": 6.38}, "without_it_on_the_same_k_points": {"sizes_of_spin_moments_μB": {"Fe": 3.12, "Pt": 0.4}, "net_spin_moment_μB_per_formula_unit": 6.38}, "list_of_orders": [{"order": "parallel spins", "energy_meV_per_magnetic_atom": 0}, {"order": "spins opposed in half of the Fe1–Fe3 pairs at 2.63 Å, none of the Fe2–Fe3 pairs at 2.65 Å, none of the Fe3–Fe3 pairs at 2.68 Å and half of the Fe1–Fe2 pairs at 2.73 Å", "energy_meV_per_magnetic_atom": 112}, {"order": "spins opposed in none of the Fe1–Fe3 pairs at 2.63 Å, none of the Fe2–Fe3 pairs at 2.65 Å, all of the Fe3–Fe3 pairs at 2.68 Å and none of the Fe1–Fe2 pairs at 2.73 Å", "energy_meV_per_magnetic_atom": 121}, {"order": "spins opposed in all of the Fe1–Fe3 pairs at 2.63 Å, none of the Fe2–Fe3 pairs at 2.65 Å, none of the Fe3–Fe3 pairs at 2.68 Å and all of the Fe1–Fe2 pairs at 2.73 Å", "energy_meV_per_magnetic_atom": 167}]}, "ground_state": {"method": "r²SCAN", "program": "dft", "energy_above_hull_meV_per_atom": 43}, "notes_on_the_results": {"notes": ["By their coarse meshes of k-points, the list's energies can be several meV off.", "The polarisation is averaged over about 0.1 eV, and is negative since it favours the minority spin.", "The crystal's relaxation moved far from the starting structure.", "Another structure of this formula, one from Alexandria in space group I4_1/amd, lies 9 meV per atom below the crystal.", "This is the lowest state found from 21 collinear starts. The list's distances and energies, per Fe, are from rougher runs with fewer k-points, on the structure relaxed from parallel spins. With the two compared states relaxed and with the full k-points, the best other state (spins opposed in none of the Fe1–Fe3 pairs at 2.63 Å, none of Fe2–Fe3 at 2.65 Å, all of Fe3–Fe3 at 2.68 Å and none of Fe1–Fe2 at 2.73 Å) lies 104 meV per Fe higher. The list leaves out further states, from +127 up."]}}